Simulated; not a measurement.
{"step": "Si3H8* → SiH3SiH2SiH2* + H*", "covered_by": "F*, 8 in the cell, or 5.1 a nm²", "face": "PtSi(011)", "about": "Part of a network of reactions for the thermal atomic layer deposition of PtSi on itself. The slab was cut from the crystal at rev-vdW-DF2's lattice (a = 5.657, b = 3.626, c = 5.967 Å), and is 8.2 Å thick, with its lowest 50% of atoms held and Si outermost. In rev-vdW-DF2 it had the lowest surface energy of 37 endings of 9 low-index faces that aren't polar, each in its smallest cell, at chemical potentials midway between those of the film's equilibria with its two neighbouring solids. In rev-vdW-DF2's tests of this slab with Cl, CO and an adatom, a finer k-mesh than the energies' moved an energy of adsorption by up to 0.02 eV (1.4%), and more held layers by 0.11 eV (9.7%), where the percentages are of those energies' mean size.", "method": "Plane-wave PAW DFT in our DFT code. rev-vdW-DF2 made the structures and vibrations, from starts that learned potentials proposed, and r²SCAN+rVV10, optB88-vdW and RPBE are single points on those structures. optB88-vdW is close kin to rev-vdW-DF2, so their agreement shows little. RPBE has no dispersion, so it binds large fragments too weakly, to the slab and to each other. A star marks what is adsorbed. Energies are electronic, with no zero-point energy unless they say so. PET-MAD ran with D3 dispersion. The slab is Pt48Si48, with its lowest 48 atoms held, in a cell of 1.58 nm² by 27.5 Å, with a dipole correction. Its k-mesh is 2×2 shifted for structures and 2×2 shifted for energies, which are extrapolated from a Gaussian smearing of 0.2 eV. Each energy had a search for lower electronic states. rev-vdW-DF2's also tested for a magnet, and the other methods have spin only where it found one. In a bond or a structure the slab's atoms are marked (s) and the layer's (l), and z is from the slab's highest atom under the layer alone. Atoms count as bonded within 1.22 times the sum of their covalent radii plus 0.1 Å, and hollows of different stacking aren't told apart. Wavenumbers are with the slab held still, so by the reduced mass the stretch of a bond to one of its atoms is too low, by up to about half where that atom is much the lighter. The layer is held still too, so the stretch of a heavy atom's bond to one of its light atoms can be several times too low. The layer's copies are spectators, and whatever the equation names is added to them. Every structure has that same count, which stay whole on the slab but are arranged anew, and its energy is taken against the layer alone, as its own search arranged it, which needn't be the lowest way. What is added can squeeze the spectators into the rest of a small cell, which can cost more than on a wide face at this coverage. Only a metal atom that is added, bare or in a complex, may bond to spectators, and not if one of its ligands is their like. Any other bond to one counts as another species, and so as another step. Whether such a layer would form, or last at a process's temperature, isn't tested here. Each reactant and product is at its lowest found, in a cell of its own with the whole layer. But Si3H8* was sought by landing the free molecule, so a lower form may lie behind a barrier. A path may pass through such a form, and the values still count from the given one.", "the_layer_alone_in_rev-vdW-DF2": {"copies_by_their_bonds": {"F to 1 Si": 8}}, "search": "The learned potential PET-MAD began 18 scans and 40 guesses with the bonds half made, tried tops in 112 further arrangements of the spectators, and refined the lowest. A further search put DFT's top on the clean face among the spectators. DFT tried only the lowest few paths, and a lower one may exist. Moves between sites, of the spectators too, are taken to be faster than the step.", "known_errors": ["Against 15 barriers of small molecules on Ru, Rh, Ir and NiAl, derived from measurements (three are those of functionals that match molecular beams, one of them RPBE), the mean absolute error was 0.41 eV (46% of the mean size) in rev-vdW-DF2, 0.50 (55%) in r²SCAN+rVV10, 0.35 (39%) in optB88-vdW and 0.16 (18%) in RPBE. On average rev-vdW-DF2 put the 7 from the gas 0.56 eV (77%) too low, the 5 splittings on the surface 0.29 eV (31%) too low and the 3 recombinations 0.28 eV (22%) too high. In rev-vdW-DF2, 29 differences between them of over 0.2 eV (0.87 on average) were 58% off, and 86% had the right sign. So rev-vdW-DF2 missed our pass mark (0.2 eV and 25%, with differences under 50% off and 85% right in sign). RPBE met it. Trends between faces are barely tested. No measured case had a halogen, a precursor or a large ligand, or was on Mo or a silicide.", "That check is of clean faces. Among spectators only two values were checked, water's binding among O on Ru and CO's barrier to burning among O on Rh (with 0.44 of a layer, against the measured 0.5), and the mean absolute error was 0.18 eV (20% of the mean size) in rev-vdW-DF2, 0.33 (37%) in r²SCAN+rVV10, 0.18 (21%) in optB88-vdW and 0.27 (30%) in RPBE. These are too few for a pass.", "A lower arrangement may exist. A fragment that is no step's reactant has seldom had such a start.", "Of 161 random states and tops on covered faces, a search twice as long from another seed found one lower by over 0.1 eV for 29 (18%), by 1.12 eV at most, and only a higher one for 25. It found one for 1 of the 2 that had none.", "In 14 random cases with no spin in the narrower cells, VASP's r²SCAN+rVV10 gave the saddles' heights over their two ends within 0.008 eV of this program's on average (1.0% of their mean size), and 0.04 eV at worst."], "outcome": "The top is a saddle that was converged on DFT's forces, with a negative curvature along its mode. DFT relaxations from its two sides gave the structures before and after it. Those could stop at 0.05 eV/Å, so either may be a shelf and no true minimum.", "top_above_the_reactants_eV": {"covered": {"rev-vdW-DF2": 0.39, "r²SCAN+rVV10": 0.4, "optB88-vdW": 0.48, "RPBE": 0.71, "range": "0.32 eV, 65% of their mean size (0.09 eV without RPBE)"}, "clean": {"rev-vdW-DF2": 0.29, "r²SCAN+rVV10": 0.18, "optB88-vdW": 0.37, "RPBE": 0.42}}, "top_above_the_free_molecule_eV": {"covered": {"rev-vdW-DF2": -0.13, "r²SCAN+rVV10": -0.2, "optB88-vdW": -0.17, "RPBE": 1.24, "range": "1.44 eV, 331% of their mean size (0.07 eV without RPBE)", "signs": "differ, but only by RPBE's"}, "clean": {"rev-vdW-DF2": -0.2, "r²SCAN+rVV10": -0.33, "optB88-vdW": -0.22, "RPBE": 0.72}}, "top_above_the_products_eV": {"covered": {"rev-vdW-DF2": 0.36, "r²SCAN+rVV10": 0.43, "optB88-vdW": 0.35, "RPBE": 0.5, "range": "0.15 eV, 37% of their mean size (0.08 eV without RPBE)"}, "clean": {"rev-vdW-DF2": 1.66, "r²SCAN+rVV10": 1.86, "optB88-vdW": 1.69, "RPBE": 1.78}}, "reaction_energy_eV": {"covered": {"rev-vdW-DF2": 0.03, "r²SCAN+rVV10": -0.02, "optB88-vdW": 0.13, "RPBE": 0.21, "range": "0.23 eV, of values near zero (0.15 eV without RPBE)", "signs": "too near zero to tell"}, "clean": {"rev-vdW-DF2": -1.37, "r²SCAN+rVV10": -1.68, "optB88-vdW": -1.32, "RPBE": -1.36}}, "rise_of_the_top_from_the_clean_face_eV": {"rev-vdW-DF2": 0.07, "r²SCAN+rVV10": 0.13, "optB88-vdW": 0.05, "RPBE": 0.52, "range": "0.47 eV, 244% of their mean size (0.08 eV without RPBE)", "signs": "agree"}, "rates": {"about": "By transition-state theory, at kT/h over the highest in free energy of the top and the two sides, with no tunnelling, diffusion or count of equivalent paths. Where two fragments meet, a constant is per site, and is to be multiplied by both coverages. The adsorbate's atoms vibrate harmonically on a rigid slab, with imaginary modes and those under 50 cm⁻¹ raised to that, which understates the entropy of what is loosely bound. They leave out the layer's own vibrations and the entropy of its arrangements.", "°C": [200, 300, 400], "forward": {"rev-vdW-DF2_zero_point_change_to_the_top_eV": -0.05, "rev-vdW-DF2_prefactor_over_the_top_at_300_°C_per_s": "6.3e+11", "log10_rate_constant_per_s": {"rev-vdW-DF2": [8.1, 8.8, 9.2], "r²SCAN+rVV10": [8.0, 8.7, 9.1], "optB88-vdW": [7.1, 8.0, 8.5], "RPBE": [4.7, 6.0, 6.8], "range": [3.4, 2.8, 2.4], "range_without_RPBE": [1.0, 0.8, 0.7]}}, "backward": {"rev-vdW-DF2_zero_point_change_to_the_top_eV": -0.05, "rev-vdW-DF2_prefactor_over_the_top_at_300_°C_per_s": "1.2e+12", "log10_rate_constant_per_s": {"rev-vdW-DF2": [8.8, 9.4, 9.8], "r²SCAN+rVV10": [8.1, 8.8, 9.3], "optB88-vdW": [8.9, 9.4, 9.9], "RPBE": [7.3, 8.2, 8.8], "range": [1.6, 1.2, 1.1], "range_without_RPBE": [0.8, 0.6, 0.6]}}, "from_the_gas": {"about": "Of an ideal gas that is trapped at every collision, and then either leaves or takes this step, on 15 sites a nm². It assumes a free way to where the path begins, which may be a ready hole in the layer, so the real chance may be orders of magnitude lower.", "collisions_per_site_and_s_at_10_Pa": [8400.0, 7600.0, 7000.0], "log10_chance_per_collision_if_the_way_in_is_free": {"rev-vdW-DF2": [-4.4, -4.5, -4.6], "r²SCAN+rVV10": [-3.6, -3.8, -4.0], "optB88-vdW": [-3.9, -4.1, -4.2], "RPBE": [-18.9, -16.5, -14.8], "range": [15.3, 12.7, 10.8], "range_without_RPBE": [0.8, 0.7, 0.6]}}}, "in_rev-vdW-DF2": {"apart": {"Si3H8*": "no bond to the slab", "H*": "H to 1 Pt", "SiH3SiH2SiH2*": "Si to 1 Pt"}, "along_the_path": {"before": {"eV_against_the_top_on_the_structures_mesh": -0.38, "parting_Si1–H4_Å": 1.55, "bonded": "no bond to the slab"}, "top": {"eV_against_the_top_on_the_structures_mesh": 0.0, "parting_Si1–H4_Å": 2.01, "bonded": "Si to 1 Pt; H to 1 Pt"}, "after": {"eV_against_the_top_on_the_structures_mesh": -0.03, "parting_Si1–H4_Å": 2.34, "bonded": "Si to 1 Pt; H to 2 Pt"}}, "at_the_top": {"bonds_to_the_slab_Å": {"Si1–Pt(s)": [2.57], "H4–Pt(s)": [1.69]}, "own_bonds_Å": {"Si1–H2": 1.49, "Si1–H3": 1.49, "Si1–Si5": 2.36, "Si5–H6": 1.49, "Si5–H7": 1.5, "Si5–Si8": 2.34, "Si8–H9": 1.49, "Si8–H10": 1.54, "Si8–H11": 1.49}, "bader_charge_e": 0.47, "bader_charges_e": {"Si1": 1.55, "Si5": 1.37, "Si8": 1.91}, "work_function_eV": {"the_layer_alone": 6.17, "with_it": 5.57}, "wavenumbers_cm-1": "308i 65 78 86 101 125 180 243 266 336 378 431 458 511 531 548 633 652 680 746 834 871 882 893 907 1567 1798 2123 2151 2171 2178 2187 2191", "to_the_nearest_spectators_Å": ["Si1–F(l) 3.11", "Si1–F(l) 3.12", "Si8–F(l) 3.16"], "structure_Å": "Si1 0.00 0.00 2.09; H2 -1.04 -1.06 2.20; H3 1.29 -0.47 2.67; H4 -0.56 1.06 0.47; Si5 -0.60 1.88 3.37; H6 -2.07 2.12 3.33; H7 -0.21 1.49 4.76; Si8 0.47 3.88 2.80; H9 1.93 3.92 3.11; H10 0.34 4.04 1.28; H11 -0.24 5.02 3.44; Pt(s) 0.55 0.15 -0.42; F(l) 2.63 1.63 1.71; F(l) 1.67 -2.57 1.51; F(l) 0.41 6.79 1.57"}}, "notes": ["The two faces' tops are bound in unlike ways, so their difference includes a change of path.", "In RPBE the reactant lies above the free molecule at this structure, so barriers and rates from that state mean little there."], "doubts": ["The barrier to getting through the layer from the gas has no estimate here, and may be what limits this step.", "Some of these results are doubtful; see the notes after them."], "notes_on_the_results": {"doubts": ["On PET-MAD 11 of 56 starts of Si3H8* broke up, so it may split where it reaches the slab, as most of those starts put it in a ready hole in the layer. Its state is only the lowest that stayed whole."]}, "run_times": ["a search for a fragment's layers with the learned potential PET-MAD (120 atoms): 4,439 s on 16 vCPUs (AMD EPYC).", "anneals by molecular dynamics, and relaxations with a learned potential, and not DFT (104 atoms): 102 s on one shared H100.", "relaxations with a learned potential, and not DFT (104 atoms): 1 s on one shared H100.", "rev-vdW-DF2 relaxation of a slab in our DFT code, 3 runs (104 atoms): 104 to 128 s each on 16 vCPUs (AMD EPYC, Intel Xeon).", "rev-vdW-DF2 single point on a slab in our DFT code, with a search for lower electronic states, 4 runs (104 to 115 atoms): 37 to 448 s each on 16 vCPUs (AMD EPYC).", "a search for a fragment's poses with the learned potential PET-MAD (107 atoms): 632 s on 16 vCPUs (AMD EPYC).", "a search for a step's saddles with the learned potential PET-MAD, 3 runs (107 to 115 atoms): 1,270 to 3,345 s each on 16 vCPUs (Intel Xeon).", "a search for a fragment's poses among spectators with the learned potential PET-MAD (115 atoms): 651 s on 16 vCPUs (Intel Xeon).", "rev-vdW-DF2 search for a saddle and its ends in our DFT code, with the learned potential PET-MAD choosing the steps, 2 runs (115 atoms): 1,150 to 2,320 s each on 16 vCPUs (AMD EPYC, Intel Xeon).", "r²SCAN+rVV10 single point on a slab in our DFT code, with a search for lower electronic states, 2 runs (104 to 115 atoms): 185 to 408 s each on 16 vCPUs (AMD EPYC, Intel Xeon).", "optB88-vdW single point on a slab in our DFT code, with a search for lower electronic states, 2 runs (104 to 115 atoms): 48 to 99 s each on 16 vCPUs (AMD EPYC, Intel Xeon).", "RPBE single point on a slab in our DFT code, with a search for lower electronic states, 2 runs (104 to 115 atoms): 33 to 48 s each on 16 vCPUs (AMD EPYC, Intel Xeon).", "rev-vdW-DF2 force constants of an adsorbate by finite differences in our DFT code, 2 runs (115 atoms): 2,029 to 2,555 s each on 16 vCPUs (Intel Xeon)."]}